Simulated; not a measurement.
{"material": "amorphous Ti₀.₆Tb₀.₄O₁.₈ on 4H-SiC", "family": "amorphous insulators on GaN and silicon carbide", "design": {"channel": "4H-SiC", "host": "Ti", "guest": "Tb", "share": 0.4, "nitrogen": 0}, "what": "one periodic stack of amorphous Ti₀.₆Tb₀.₄O₁.₈ and 4H-SiC(0001), with two interfaces", "formula": "Tb14Ti21C120H24O75Si120", "method": "Quenched from the melt with the learned potential PET-MAD, and partly relaxed in r²SCAN (our DFT code) with the channel's inner planes held. The barriers use this stack's line-up, HSE06 edges for the channel, and dielectric-dependent PBE0 edges for the vibrating glass. The channel is two mirrored halves, whose backs are capped with hydrogen and face each other across a gap.", "check_against_measurements": {"summary": "Barriers for holes were compared with 18 photoemission values from three groups, mostly of simple oxides on GaN. A change of insulator within one group's values was 0.63 eV off, against 1.03 eV for predicting no change, but among the metal oxides alone it was hardly better than predicting no change. Barriers for electrons failed the same check (1.6 eV off, no better than no change), and oxynitrides, the interface's own dipole and the other properties are unchecked.", "properties": {"barrier for holes": {"bar": "missed, with an error in a change of 0.63 eV, where 0.5 was allowed and predicting no change gives 1.03", "least_change_taken_as_resolved": "0.65 eV"}}, "failed": {"barrier for electrons": "an error in a change of 1.63 eV, against a bar of 0.50 and 1.60 for predicting no change"}}, "caveats": ["The learned potential treated Tb as Y. DFT has Tb with its 4f shell in the core, so the edges leave out any 4f levels.", "The hybrid's gaps of these glasses can miss those of real films by about 2 eV either way. Silica's is 9.9 eV against a measured 8.9 (Afanas'ev and Stesmans, 2000), and MgO's barriers on GaN are 2.3 eV for holes and 0.1 for electrons, against a measured 1.2 and 2.8 (Supardan and colleagues, 2019)."], "caution": "Some of these results are doubtful; see the notes after them.", "quench_ps": 13.8, "barriers_ev": {"electrons": 0.059, "holes": 1.95}, "r2scan_gap_at_one_k_point_ev": 1.292, "largest_force_left_ev_angstrom": 0.092, "structure_from_learned_potential": {"lattice_angstrom": [[9.228, 5.328, 0.0], [-9.228, 5.328, 0.0], [0.0, 0.0, 44.841]], "sites_fractional": [["Si", 0.0072, 0.5021, 0.6092], ["Si", 0.1708, 0.8308, 0.6129], ["Si", 0.0035, 0.9954, 0.613], ["Si", 0.1648, 0.3278, 0.6119], ["Si", 0.3342, 0.6633, 0.6114], ["Si", 0.3337, 0.1663, 0.6127], ["Si", 0.4978, 0.4953, 0.6121], ["Si", 0.6697, 0.8369, 0.6119], ["Si", 0.5042, 0.0001, 0.6126], ["Si", 0.66, 0.3289, 0.6106], ["Si", 0.8365, 0.6644, 0.6123], ["Si", 0.8345, 0.1739, 0.6102], ["C", 0.1716, 0.6689, 0.5963], ["C", 0.336, 0.9997, 0.5991], ["C", 0.1668, 0.1619, 0.5976], ["C", 0.3333, 0.4966, 0.5977], ["C", 0.5021, 0.8327, 0.5979], ["C", 0.4969, 0.3316, 0.5967], ["C", 0.6681, 0.6668, 0.5993], ["C", 0.8372, 0.0027, 0.5987], ["C", 0.6649, 0.1656, 0.5964], ["C", 0.8333, 0.4971, 0.5978], ["C", 0.0023, 0.8298, 0.598], ["C", 0.0024, 0.3338, 0.5963], ["Si", 0.1677, 0.6676, 0.5548], ["Si", 0.3337, 0.0, 0.5559], ["Si", 0.1667, 0.1655, 0.5555], ["Si", 0.3332, 0.4991, 0.5554], ["Si", 0.5004, 0.8334, 0.5554], ["Si", 0.4987, 0.3328, 0.555], ["Si", 0.6668, 0.6668, 0.5558], ["Si", 0.8343, 0.0005, 0.5556], ["Si", 0.6658, 0.1663, 0.5548], ["Si", 0.8331, 0.4996, 0.5553], ["Si", 0.0007, 0.8328, 0.5556], ["Si", 0.0005, 0.3333, 0.5546], ["C", 0.1667, 0.5, 0.5411], ["C", 0.3333, 0.8333, 0.5411], ["C", 0.1667, 1.0, 0.5411], ["C", 0.3333, 0.3333, 0.5411], ["C", 0.5, 0.6667, 0.5411], ["C", 0.5, 0.1667, 0.5411], ["C", 0.6667, 0.5, 0.5411], ["C", 0.8333, 0.8333, 0.5411], ["C", 0.6667, 1.0, 0.5411], ["C", 0.8333, 0.3333, 0.5411], ["C", 0.0, 0.6667, 0.5411], ["C", 0.0, 0.1667, 0.5411], ["Si", 0.1667, 0.5, 0.4988], ["Si", 0.3333, 0.8333, 0.4988], ["Si", 0.1667, 1.0, 0.4988], ["Si", 0.3333, 0.3333, 0.4988], ["Si", 0.5, 0.6667, 0.4988], ["Si", 0.5, 0.1667, 0.4988], ["Si", 0.6667, 0.5, 0.4988], ["Si", 0.8333, 0.8333, 0.4988], ["Si", 0.6667, 1.0, 0.4988], ["Si", 0.8333, 0.3333, 0.4988], ["Si", 0.0, 0.6667, 0.4988], ["Si", 0.0, 0.1667, 0.4988], ["C", 0.1667, 0.6667, 0.4848], ["C", 0.3333, 0.0, 0.4848], ["C", 0.1667, 0.1667, 0.4848], ["C", 0.3333, 0.5, 0.4848], ["C", 0.5, 0.8333, 0.4848], ["C", 0.5, 0.3333, 0.4848], ["C", 0.6667, 0.6667, 0.4848], ["C", 0.8333, 0.0, 0.4848], ["C", 0.6667, 0.1667, 0.4848], ["C", 0.8333, 0.5, 0.4848], ["C", 0.0, 0.8333, 0.4848], ["C", 0.0, 0.3333, 0.4848], ["Si", 0.1667, 0.6667, 0.4427], ["Si", 0.3333, 0.0, 0.4427], ["Si", 0.1667, 0.1667, 0.4427], ["Si", 0.3333, 0.5, 0.4427], ["Si", 0.5, 0.8333, 0.4427], ["Si", 0.5, 0.3333, 0.4427], ["Si", 0.6667, 0.6667, 0.4427], ["Si", 0.8333, 0.0, 0.4427], ["Si", 0.6667, 0.1667, 0.4427], ["Si", 0.8333, 0.5, 0.4427], ["Si", 0.0, 0.8333, 0.4427], ["Si", 0.0, 0.3333, 0.4427], ["C", 1.0, 0.5, 0.4288], ["C", 0.1667, 0.8333, 0.4288], ["C", 0.0, 0.0, 0.4288], ["C", 0.1667, 0.3333, 0.4288], ["C", 0.3333, 0.6667, 0.4288], ["C", 0.3333, 0.1667, 0.4288], ["C", 0.5, 0.5, 0.4288], ["C", 0.6667, 0.8333, 0.4288], ["C", 0.5, 1.0, 0.4288], ["C", 0.6667, 0.3333, 0.4288], ["C", 0.8333, 0.6667, 0.4288], ["C", 0.8333, 0.1667, 0.4288], ["Si", 1.0, 0.5, 0.3865], ["Si", 0.1667, 0.8333, 0.3865], ["Si", 0.0, 0.0, 0.3865], ["Si", 0.1667, 0.3333, 0.3865], ["Si", 0.3333, 0.6667, 0.3865], ["Si", 0.3333, 0.1667, 0.3865], ["Si", 0.5, 0.5, 0.3865], ["Si", 0.6667, 0.8333, 0.3865], ["Si", 0.5, 1.0, 0.3865], ["Si", 0.6667, 0.3333, 0.3865], ["Si", 0.8333, 0.6667, 0.3865], ["Si", 0.8333, 0.1667, 0.3865], ["C", 0.1667, 0.6667, 0.3725], ["C", 0.3333, 0.0, 0.3725], ["C", 0.1667, 0.1667, 0.3725], ["C", 0.3333, 0.5, 0.3725], ["C", 0.5, 0.8333, 0.3725], ["C", 0.5, 0.3333, 0.3725], ["C", 0.6667, 0.6667, 0.3725], ["C", 0.8333, 0.0, 0.3725], ["C", 0.6667, 0.1667, 0.3725], ["C", 0.8333, 0.5, 0.3725], ["C", 0.0, 0.8333, 0.3725], ["C", 0.0, 0.3333, 0.3725], ["H", 0.1667, 0.6667, 0.3486], ["H", 0.3333, 0.0, 0.3486], ["H", 0.1667, 0.1667, 0.3486], ["H", 0.3333, 0.5, 0.3486], ["H", 0.5, 0.8333, 0.3486], ["H", 0.5, 0.3333, 0.3486], ["H", 0.6667, 0.6667, 0.3486], ["H", 0.8333, 0.0, 0.3486], ["H", 0.6667, 0.1667, 0.3486], ["H", 0.8333, 0.5, 0.3486], ["H", 0.0, 0.8333, 0.3486], ["H", 0.0, 0.3333, 0.3486], ["Si", 0.0027, 0.5062, 0.0001], ["Si", 0.173, 0.8455, 0.001], ["Si", 0.005, 0.0065, 0.0003], ["Si", 0.1656, 0.3376, 0.001], ["Si", 0.3322, 0.6721, 0.0002], ["Si", 0.3314, 0.1755, 0.9987], ["Si", 0.504, 0.5139, 0.9983], ["Si", 0.6692, 0.8438, 0.9995], ["Si", 0.4992, 0.0088, 1.0], ["Si", 0.6703, 0.3457, 0.9988], ["Si", 0.842, 0.679, 0.9995], ["Si", 0.835, 0.1788, 0.9993], ["C", 0.1683, 0.6741, 0.0137], ["C", 0.3366, 0.0112, 0.0146], ["C", 0.1672, 0.1724, 0.0149], ["C", 0.3351, 0.5061, 0.0135], ["C", 0.501, 0.8401, 0.0135], ["C", 0.5018, 0.3434, 0.0118], ["C", 0.6718, 0.6769, 0.013], ["C", 0.836, 0.0089, 0.0124], ["C", 0.667, 0.1756, 0.0133], ["C", 0.8362, 0.5088, 0.0137], ["C", 0.0045, 0.841, 0.0147], ["C", 0.0009, 0.3397, 0.0147], ["Si", 0.1668, 0.6677, 0.0561], ["Si", 0.334, 0.0023, 0.0563], ["Si", 0.1668, 0.1672, 0.0564], ["Si", 0.3339, 0.5009, 0.0559], ["Si", 0.5002, 0.8344, 0.0559], ["Si", 0.5003, 0.3351, 0.0552], ["Si", 0.6675, 0.6683, 0.0557], ["Si", 0.8337, 0.0016, 0.0556], ["Si", 0.6667, 0.1685, 0.0557], ["Si", 0.8337, 0.5014, 0.0559], ["Si", 0.0007, 0.8344, 0.0564], ["Si", 0.9998, 0.334, 0.0563], ["C", 0.1667, 0.5, 0.0701], ["C", 0.3333, 0.8333, 0.0701], ["C", 0.1667, 1.0, 0.0701], ["C", 0.3333, 0.3333, 0.0701], ["C", 0.5, 0.6667, 0.0701], ["C", 0.5, 0.1667, 0.0701], ["C", 0.6667, 0.5, 0.0701], ["C", 0.8333, 0.8333, 0.0701], ["C", 0.6667, 1.0, 0.0701], ["C", 0.8333, 0.3333, 0.0701], ["C", 0.0, 0.6667, 0.0701], ["C", 0.0, 0.1667, 0.0701], ["Si", 0.1667, 0.5, 0.1123], ["Si", 0.3333, 0.8333, 0.1123], ["Si", 0.1667, 1.0, 0.1123], ["Si", 0.3333, 0.3333, 0.1123], ["Si", 0.5, 0.6667, 0.1123], ["Si", 0.5, 0.1667, 0.1123], ["Si", 0.6667, 0.5, 0.1123], ["Si", 0.8333, 0.8333, 0.1123], ["Si", 0.6667, 1.0, 0.1123], ["Si", 0.8333, 0.3333, 0.1123], ["Si", 0.0, 0.6667, 0.1123], ["Si", 0.0, 0.1667, 0.1123], ["C", 0.1667, 0.6667, 0.1264], ["C", 0.3333, 0.0, 0.1264], ["C", 0.1667, 0.1667, 0.1264], ["C", 0.3333, 0.5, 0.1264], ["C", 0.5, 0.8333, 0.1264], ["C", 0.5, 0.3333, 0.1264], ["C", 0.6667, 0.6667, 0.1264], ["C", 0.8333, 0.0, 0.1264], ["C", 0.6667, 0.1667, 0.1264], ["C", 0.8333, 0.5, 0.1264], ["C", 0.0, 0.8333, 0.1264], ["C", 0.0, 0.3333, 0.1264], ["Si", 0.1667, 0.6667, 0.1685], ["Si", 0.3333, 0.0, 0.1685], ["Si", 0.1667, 0.1667, 0.1685], ["Si", 0.3333, 0.5, 0.1685], ["Si", 0.5, 0.8333, 0.1685], ["Si", 0.5, 0.3333, 0.1685], ["Si", 0.6667, 0.6667, 0.1685], ["Si", 0.8333, 0.0, 0.1685], ["Si", 0.6667, 0.1667, 0.1685], ["Si", 0.8333, 0.5, 0.1685], ["Si", 0.0, 0.8333, 0.1685], ["Si", 0.0, 0.3333, 0.1685], ["C", 1.0, 0.5, 0.1824], ["C", 0.1667, 0.8333, 0.1824], ["C", 0.0, 0.0, 0.1824], ["C", 0.1667, 0.3333, 0.1824], ["C", 0.3333, 0.6667, 0.1824], ["C", 0.3333, 0.1667, 0.1824], ["C", 0.5, 0.5, 0.1824], ["C", 0.6667, 0.8333, 0.1824], ["C", 0.5, 1.0, 0.1824], ["C", 0.6667, 0.3333, 0.1824], ["C", 0.8333, 0.6667, 0.1824], ["C", 0.8333, 0.1667, 0.1824], ["Si", 1.0, 0.5, 0.2246], ["Si", 0.1667, 0.8333, 0.2246], ["Si", 0.0, 0.0, 0.2246], ["Si", 0.1667, 0.3333, 0.2246], ["Si", 0.3333, 0.6667, 0.2246], ["Si", 0.3333, 0.1667, 0.2246], ["Si", 0.5, 0.5, 0.2246], ["Si", 0.6667, 0.8333, 0.2246], ["Si", 0.5, 1.0, 0.2246], ["Si", 0.6667, 0.3333, 0.2246], ["Si", 0.8333, 0.6667, 0.2246], ["Si", 0.8333, 0.1667, 0.2246], ["C", 0.1667, 0.6667, 0.2387], ["C", 0.3333, 0.0, 0.2387], ["C", 0.1667, 0.1667, 0.2387], ["C", 0.3333, 0.5, 0.2387], ["C", 0.5, 0.8333, 0.2387], ["C", 0.5, 0.3333, 0.2387], ["C", 0.6667, 0.6667, 0.2387], ["C", 0.8333, 0.0, 0.2387], ["C", 0.6667, 0.1667, 0.2387], ["C", 0.8333, 0.5, 0.2387], ["C", 0.0, 0.8333, 0.2387], ["C", 0.0, 0.3333, 0.2387], ["H", 0.1667, 0.6667, 0.2625], ["H", 0.3333, 0.0, 0.2625], ["H", 0.1667, 0.1667, 0.2625], ["H", 0.3333, 0.5, 0.2625], ["H", 0.5, 0.8333, 0.2625], ["H", 0.5, 0.3333, 0.2625], ["H", 0.6667, 0.6667, 0.2625], ["H", 0.8333, 0.0, 0.2625], ["H", 0.6667, 0.1667, 0.2625], ["H", 0.8333, 0.5, 0.2625], ["H", 0.0, 0.8333, 0.2625], ["H", 0.0, 0.3333, 0.2625], ["O", 0.8773, 0.1, 0.6941], ["Ti", 0.8062, 0.1344, 0.7302], ["Ti", 0.1674, 0.1985, 0.9386], ["Ti", 0.4946, 0.7051, 0.9414], ["Tb", 0.375, 0.9685, 0.6923], ["Tb", 0.7515, 0.0514, 0.9237], ["O", 0.3328, 0.3204, 0.7024], ["Tb", 0.2971, 0.3348, 0.7539], ["O", 0.1861, 0.8653, 0.9648], ["O", 0.6384, 0.828, 0.8331], ["O", 0.8276, 0.116, 0.8018], ["Ti", 0.1808, 0.6126, 0.676], ["Ti", 0.3524, 0.9246, 0.9321], ["O", 0.4118, 0.0734, 0.9065], ["O", 0.7984, 0.9987, 0.8759], ["O", 0.8181, 0.1888, 0.6464], ["O", 0.5878, 0.3923, 0.894], ["O", 0.4696, 0.8525, 0.9168], ["O", 0.8409, 0.6618, 0.6495], ["O", 0.1574, 0.3247, 0.9648], ["Ti", 0.539, 0.675, 0.8077], ["O", 0.3129, 0.1808, 0.9627], ["O", 0.8082, 0.9865, 0.7495], ["O", 0.9387, 0.6156, 0.8521], ["O", 0.0175, 0.0023, 0.9637], ["O", 0.2737, 0.5372, 0.7491], ["O", 0.1209, 0.4585, 0.6971], ["O", 0.867, 0.5215, 0.9124], ["O", 0.5481, 0.0031, 0.8473], ["O", 0.3392, 0.1753, 0.6499], ["Tb", 0.799, 0.7722, 0.7497], ["O", 0.3269, 0.6549, 0.6475], ["O", 0.8628, 0.791, 0.7023], ["Tb", 0.773, 0.3951, 0.8688], ["O", 0.8617, 0.7003, 0.9629], ["O", 0.0231, 0.5117, 0.6454], ["Tb", 0.2725, 0.3486, 0.834], ["O", 0.5497, 0.6673, 0.9062], ["O", 0.5005, 0.4865, 0.649], ["O", 0.2544, 0.7893, 0.861], ["O", 0.827, 0.1944, 0.9631], ["O", 0.8985, 0.7965, 0.9065], ["O", 0.8192, 0.3407, 0.715], ["Ti", 0.706, 0.0278, 0.6699], ["O", 0.3039, 0.3199, 0.9106], ["Ti", 0.7371, 0.0467, 0.8399], ["Ti", 0.981, 0.1053, 0.7784], ["O", 0.3867, 0.5895, 0.8383], ["O", 0.9363, 0.9357, 0.7949], ["Ti", 0.8065, 0.2919, 0.7985], ["O", 0.7002, 0.2173, 0.7616], ["O", 0.2127, 0.9378, 0.7989], ["O", 0.6196, 0.021, 0.7052], ["O", 0.3349, 0.7438, 0.7046], ["O", 0.6473, 0.4646, 0.6975], ["O", 0.1341, 0.0968, 0.7506], ["Tb", 0.3371, 0.0033, 0.8389], ["O", 0.1536, 0.795, 0.9151], ["O", 0.6838, 0.3696, 0.8152], ["Ti", 0.9987, 0.0383, 0.8833], ["O", 0.4859, 0.0067, 0.9635], ["O", 0.4883, 0.2986, 0.7603], ["Ti", 0.4228, 0.7059, 0.7375], ["O", 0.9615, 0.4505, 0.7887], ["Ti", 0.6409, 0.3198, 0.7333], ["Tb", 0.8333, 0.4491, 0.6733], ["Ti", 0.47, 0.3213, 0.6779], ["Tb", 0.0329, 0.4893, 0.7401], ["Ti", 0.078, 0.7566, 0.8758], ["O", 0.3329, 0.6704, 0.9634], ["O", 0.0858, 0.1792, 0.8592], ["Tb", 0.7011, 0.585, 0.925], ["O", 0.7729, 0.2489, 0.9076], ["O", 0.1508, 0.3085, 0.6472], ["Tb", 0.1111, 0.1647, 0.6826], ["O", 0.0091, 0.7692, 0.7604], ["O", 0.5224, 0.0013, 0.6494], ["O", 0.9851, 0.1377, 0.9172], ["O", 0.1579, 0.9692, 0.6983], ["O", 0.9865, 0.2591, 0.747], ["O", 0.6878, 0.3703, 0.9617], ["O", 0.5689, 0.6808, 0.7236], ["Ti", 0.1813, 0.9462, 0.7575], ["O", 0.1436, 0.0347, 0.9126], ["O", 0.086, 0.9097, 0.856], ["Ti", 0.8416, 0.3816, 0.939], ["Ti", 0.0334, 0.8615, 0.9362], ["O", 0.7115, 0.6562, 0.7969], ["Tb", 0.9763, 0.7695, 0.8107], ["Ti", 0.6178, 0.4479, 0.7872], ["O", 0.6409, 0.3247, 0.6467], ["Ti", 0.4052, 0.2408, 0.8948], ["O", 0.1472, 0.2612, 0.795], ["O", 0.1753, 0.8244, 0.6499], ["O", 0.6755, 0.8527, 0.6499], ["O", 0.447, 0.4582, 0.797], ["O", 0.37, 0.2171, 0.8545], ["O", 0.5199, 0.5516, 0.9617], ["Tb", 0.464, 0.7734, 0.868], ["O", 0.0089, 0.978, 0.6496], ["O", 0.5049, 0.2003, 0.7037], ["O", 0.9974, 0.4932, 0.964], ["O", 0.7405, 0.5051, 0.7542], ["Tb", 0.6549, 0.6656, 0.6791], ["O", 0.3261, 0.9394, 0.7415], ["O", 0.5053, 0.7602, 0.7767], ["Ti", 0.0193, 0.817, 0.6791], ["O", 0.0323, 0.6539, 0.6956], ["O", 0.8111, 0.2492, 0.8426], ["O", 0.6608, 0.8496, 0.9615]]}, "structure_after_r2scan": {"lattice_angstrom": [[9.228, 5.328, 0.0], [-9.228, 5.328, 0.0], [0.0, 0.0, 44.841]], "sites_fractional": [["Si", 0.0048, 0.4982, 0.6093], ["Si", 0.1686, 0.8289, 0.6122], ["Si", 0.0004, 0.9921, 0.6124], ["Si", 0.1636, 0.3259, 0.6112], ["Si", 0.3308, 0.6603, 0.6117], ["Si", 0.3322, 0.1638, 0.6119], ["Si", 0.4958, 0.4914, 0.6122], ["Si", 0.6667, 0.8325, 0.6114], ["Si", 0.5016, 0.9967, 0.612], ["Si", 0.6593, 0.326, 0.6105], ["Si", 0.8347, 0.6612, 0.612], ["Si", 0.8324, 0.1687, 0.61], ["C", 0.169, 0.6658, 0.5964], ["C", 0.3346, 0.9974, 0.5986], ["C", 0.1648, 0.1596, 0.5974], ["C", 0.3322, 0.495, 0.5977], ["C", 0.4992, 0.8292, 0.5979], ["C", 0.4965, 0.3293, 0.5966], ["C", 0.666, 0.6633, 0.5993], ["C", 0.8345, 0.9987, 0.5983], ["C", 0.6638, 0.1628, 0.5965], ["C", 0.832, 0.4945, 0.5977], ["C", 0.0001, 0.8274, 0.5977], ["C", 0.0001, 0.3304, 0.5962], ["Si", 0.1673, 0.6669, 0.5549], ["Si", 0.3336, 0.9997, 0.5557], ["Si", 0.1663, 0.1651, 0.5554], ["Si", 0.3332, 0.499, 0.5555], ["Si", 0.4996, 0.8325, 0.5554], ["Si", 0.4987, 0.3325, 0.5549], ["Si", 0.6663, 0.6661, 0.5558], ["Si", 0.8339, 0.9999, 0.5555], ["Si", 0.6657, 0.1658, 0.5548], ["Si", 0.833, 0.4991, 0.5553], ["Si", 0.0002, 0.8323, 0.5555], ["Si", 1.0, 0.3326, 0.5547], ["C", 0.1667, 0.5, 0.5411], ["C", 0.3333, 0.8333, 0.5411], ["C", 0.1667, 1.0, 0.5411], ["C", 0.3333, 0.3333, 0.5411], ["C", 0.5, 0.6667, 0.5411], ["C", 0.5, 0.1667, 0.5411], ["C", 0.6667, 0.5, 0.5411], ["C", 0.8333, 0.8333, 0.5411], ["C", 0.6667, 1.0, 0.5411], ["C", 0.8333, 0.3333, 0.5411], ["C", 0.0, 0.6667, 0.5411], ["C", 0.0, 0.1667, 0.5411], ["Si", 0.1667, 0.5, 0.4988], ["Si", 0.3333, 0.8333, 0.4988], ["Si", 0.1667, 1.0, 0.4988], ["Si", 0.3333, 0.3333, 0.4988], ["Si", 0.5, 0.6667, 0.4988], ["Si", 0.5, 0.1667, 0.4988], ["Si", 0.6667, 0.5, 0.4988], ["Si", 0.8333, 0.8333, 0.4988], ["Si", 0.6667, 1.0, 0.4988], ["Si", 0.8333, 0.3333, 0.4988], ["Si", 0.0, 0.6667, 0.4988], ["Si", 0.0, 0.1667, 0.4988], ["C", 0.1667, 0.6667, 0.4848], ["C", 0.3333, 0.0, 0.4848], ["C", 0.1667, 0.1667, 0.4848], ["C", 0.3333, 0.5, 0.4848], ["C", 0.5, 0.8333, 0.4848], ["C", 0.5, 0.3333, 0.4848], ["C", 0.6667, 0.6667, 0.4848], ["C", 0.8333, 0.0, 0.4848], ["C", 0.6667, 0.1667, 0.4848], ["C", 0.8333, 0.5, 0.4848], ["C", 0.0, 0.8333, 0.4848], ["C", 0.0, 0.3333, 0.4848], ["Si", 0.1667, 0.6667, 0.4427], ["Si", 0.3333, 0.0, 0.4427], ["Si", 0.1667, 0.1667, 0.4427], ["Si", 0.3333, 0.5, 0.4427], ["Si", 0.5, 0.8333, 0.4427], ["Si", 0.5, 0.3333, 0.4427], ["Si", 0.6667, 0.6667, 0.4427], ["Si", 0.8333, 0.0, 0.4427], ["Si", 0.6667, 0.1667, 0.4427], ["Si", 0.8333, 0.5, 0.4427], ["Si", 0.0, 0.8333, 0.4427], ["Si", 0.0, 0.3333, 0.4427], ["C", 1.0, 0.5, 0.4288], ["C", 0.1667, 0.8333, 0.4288], ["C", 0.0, 0.0, 0.4288], ["C", 0.1667, 0.3333, 0.4288], ["C", 0.3333, 0.6667, 0.4288], ["C", 0.3333, 0.1667, 0.4288], ["C", 0.5, 0.5, 0.4288], ["C", 0.6667, 0.8333, 0.4288], ["C", 0.5, 1.0, 0.4288], ["C", 0.6667, 0.3333, 0.4288], ["C", 0.8333, 0.6667, 0.4288], ["C", 0.8333, 0.1667, 0.4288], ["Si", 1.0, 0.5, 0.3865], ["Si", 0.1667, 0.8333, 0.3865], ["Si", 0.0, 0.0, 0.3865], ["Si", 0.1667, 0.3333, 0.3865], ["Si", 0.3333, 0.6667, 0.3865], ["Si", 0.3333, 0.1667, 0.3865], ["Si", 0.5, 0.5, 0.3865], ["Si", 0.6667, 0.8333, 0.3865], ["Si", 0.5, 1.0, 0.3865], ["Si", 0.6667, 0.3333, 0.3865], ["Si", 0.8333, 0.6667, 0.3865], ["Si", 0.8333, 0.1667, 0.3865], ["C", 0.1667, 0.6667, 0.3725], ["C", 0.3333, 0.0, 0.3725], ["C", 0.1667, 0.1667, 0.3725], ["C", 0.3333, 0.5, 0.3725], ["C", 0.5, 0.8333, 0.3725], ["C", 0.5, 0.3333, 0.3725], ["C", 0.6667, 0.6667, 0.3725], ["C", 0.8333, 0.0, 0.3725], ["C", 0.6667, 0.1667, 0.3725], ["C", 0.8333, 0.5, 0.3725], ["C", 0.0, 0.8333, 0.3725], ["C", 0.0, 0.3333, 0.3725], ["H", 0.1667, 0.6667, 0.3486], ["H", 0.3333, 0.0, 0.3486], ["H", 0.1667, 0.1667, 0.3486], ["H", 0.3333, 0.5, 0.3486], ["H", 0.5, 0.8333, 0.3486], ["H", 0.5, 0.3333, 0.3486], ["H", 0.6667, 0.6667, 0.3486], ["H", 0.8333, 0.0, 0.3486], ["H", 0.6667, 0.1667, 0.3486], ["H", 0.8333, 0.5, 0.3486], ["H", 0.0, 0.8333, 0.3486], ["H", 0.0, 0.3333, 0.3486], ["Si", 0.0005, 0.5017, 1.0], ["Si", 0.171, 0.8406, 0.0014], ["Si", 0.0024, 0.0012, 0.0004], ["Si", 0.1632, 0.3329, 0.0005], ["Si", 0.3301, 0.6677, 0.0006], ["Si", 0.3291, 0.1707, 0.998], ["Si", 0.5016, 0.5072, 0.9994], ["Si", 0.6662, 0.8374, 0.9999], ["Si", 0.4975, 0.0034, 0.9995], ["Si", 0.669, 0.3413, 0.9988], ["Si", 0.8395, 0.6732, 0.9999], ["Si", 0.8332, 0.1742, 0.9993], ["C", 0.166, 0.6698, 0.0139], ["C", 0.3355, 0.0075, 0.0141], ["C", 0.1657, 0.1685, 0.0146], ["C", 0.3326, 0.5016, 0.0135], ["C", 0.4992, 0.8361, 0.0137], ["C", 0.4999, 0.3379, 0.0117], ["C", 0.6698, 0.6719, 0.0134], ["C", 0.8338, 0.0045, 0.0123], ["C", 0.6651, 0.1712, 0.0129], ["C", 0.8345, 0.5042, 0.0138], ["C", 0.0025, 0.8366, 0.0148], ["C", 0.9996, 0.336, 0.0145], ["Si", 0.1663, 0.6668, 0.0562], ["Si", 0.3339, 0.0019, 0.056], ["Si", 0.1666, 0.1666, 0.0562], ["Si", 0.3331, 0.4999, 0.056], ["Si", 0.4998, 0.8338, 0.056], ["Si", 0.4998, 0.3337, 0.0553], ["Si", 0.6673, 0.6675, 0.0559], ["Si", 0.8334, 0.0009, 0.0556], ["Si", 0.6661, 0.1676, 0.0556], ["Si", 0.8335, 0.5006, 0.0559], ["Si", 0.0004, 0.8337, 0.0565], ["Si", 0.9997, 0.3334, 0.0562], ["C", 0.1667, 0.5, 0.0701], ["C", 0.3333, 0.8333, 0.0701], ["C", 0.1667, 1.0, 0.0701], ["C", 0.3333, 0.3333, 0.0701], ["C", 0.5, 0.6667, 0.0701], ["C", 0.5, 0.1667, 0.0701], ["C", 0.6667, 0.5, 0.0701], ["C", 0.8333, 0.8333, 0.0701], ["C", 0.6667, 1.0, 0.0701], ["C", 0.8333, 0.3333, 0.0701], ["C", 0.0, 0.6667, 0.0701], ["C", 0.0, 0.1667, 0.0701], ["Si", 0.1667, 0.5, 0.1123], ["Si", 0.3333, 0.8333, 0.1123], ["Si", 0.1667, 1.0, 0.1123], ["Si", 0.3333, 0.3333, 0.1123], ["Si", 0.5, 0.6667, 0.1123], ["Si", 0.5, 0.1667, 0.1123], ["Si", 0.6667, 0.5, 0.1123], ["Si", 0.8333, 0.8333, 0.1123], ["Si", 0.6667, 1.0, 0.1123], ["Si", 0.8333, 0.3333, 0.1123], ["Si", 0.0, 0.6667, 0.1123], ["Si", 0.0, 0.1667, 0.1123], ["C", 0.1667, 0.6667, 0.1264], ["C", 0.3333, 0.0, 0.1264], ["C", 0.1667, 0.1667, 0.1264], ["C", 0.3333, 0.5, 0.1264], ["C", 0.5, 0.8333, 0.1264], ["C", 0.5, 0.3333, 0.1264], ["C", 0.6667, 0.6667, 0.1264], ["C", 0.8333, 0.0, 0.1264], ["C", 0.6667, 0.1667, 0.1264], ["C", 0.8333, 0.5, 0.1264], ["C", 0.0, 0.8333, 0.1264], ["C", 0.0, 0.3333, 0.1264], ["Si", 0.1667, 0.6667, 0.1685], ["Si", 0.3333, 0.0, 0.1685], ["Si", 0.1667, 0.1667, 0.1685], ["Si", 0.3333, 0.5, 0.1685], ["Si", 0.5, 0.8333, 0.1685], ["Si", 0.5, 0.3333, 0.1685], ["Si", 0.6667, 0.6667, 0.1685], ["Si", 0.8333, 0.0, 0.1685], ["Si", 0.6667, 0.1667, 0.1685], ["Si", 0.8333, 0.5, 0.1685], ["Si", 0.0, 0.8333, 0.1685], ["Si", 0.0, 0.3333, 0.1685], ["C", 1.0, 0.5, 0.1824], ["C", 0.1667, 0.8333, 0.1824], ["C", 0.0, 0.0, 0.1824], ["C", 0.1667, 0.3333, 0.1824], ["C", 0.3333, 0.6667, 0.1824], ["C", 0.3333, 0.1667, 0.1824], ["C", 0.5, 0.5, 0.1824], ["C", 0.6667, 0.8333, 0.1824], ["C", 0.5, 1.0, 0.1824], ["C", 0.6667, 0.3333, 0.1824], ["C", 0.8333, 0.6667, 0.1824], ["C", 0.8333, 0.1667, 0.1824], ["Si", 1.0, 0.5, 0.2246], ["Si", 0.1667, 0.8333, 0.2246], ["Si", 0.0, 0.0, 0.2246], ["Si", 0.1667, 0.3333, 0.2246], ["Si", 0.3333, 0.6667, 0.2246], ["Si", 0.3333, 0.1667, 0.2246], ["Si", 0.5, 0.5, 0.2246], ["Si", 0.6667, 0.8333, 0.2246], ["Si", 0.5, 1.0, 0.2246], ["Si", 0.6667, 0.3333, 0.2246], ["Si", 0.8333, 0.6667, 0.2246], ["Si", 0.8333, 0.1667, 0.2246], ["C", 0.1667, 0.6667, 0.2387], ["C", 0.3333, 0.0, 0.2387], ["C", 0.1667, 0.1667, 0.2387], ["C", 0.3333, 0.5, 0.2387], ["C", 0.5, 0.8333, 0.2387], ["C", 0.5, 0.3333, 0.2387], ["C", 0.6667, 0.6667, 0.2387], ["C", 0.8333, 0.0, 0.2387], ["C", 0.6667, 0.1667, 0.2387], ["C", 0.8333, 0.5, 0.2387], ["C", 0.0, 0.8333, 0.2387], ["C", 0.0, 0.3333, 0.2387], ["H", 0.1667, 0.6667, 0.2625], ["H", 0.3333, 0.0, 0.2625], ["H", 0.1667, 0.1667, 0.2625], ["H", 0.3333, 0.5, 0.2625], ["H", 0.5, 0.8333, 0.2625], ["H", 0.5, 0.3333, 0.2625], ["H", 0.6667, 0.6667, 0.2625], ["H", 0.8333, 0.0, 0.2625], ["H", 0.6667, 0.1667, 0.2625], ["H", 0.8333, 0.5, 0.2625], ["H", 0.0, 0.8333, 0.2625], ["H", 0.0, 0.3333, 0.2625], ["O", 0.8627, 0.0741, 0.6946], ["Ti", 0.7867, 0.0897, 0.7311], ["Ti", 0.1523, 0.1815, 0.939], ["Ti", 0.4878, 0.6858, 0.9426], ["Tb", 0.3603, 0.9419, 0.6923], ["Tb", 0.7237, 0.0296, 0.9256], ["O", 0.3237, 0.2986, 0.7032], ["Tb", 0.2785, 0.2867, 0.755], ["O", 0.1835, 0.8567, 0.965], ["O", 0.6245, 0.7831, 0.834], ["O", 0.8057, 0.0681, 0.8027], ["Ti", 0.1725, 0.5881, 0.6771], ["Ti", 0.3385, 0.8915, 0.9335], ["O", 0.3893, 0.0339, 0.9065], ["O", 0.7627, 0.9558, 0.8796], ["O", 0.8179, 0.1762, 0.6467], ["O", 0.5666, 0.3581, 0.8964], ["O", 0.4617, 0.8274, 0.9174], ["O", 0.8381, 0.6563, 0.6493], ["O", 0.1519, 0.3163, 0.9642], ["Ti", 0.5207, 0.6261, 0.8094], ["O", 0.3085, 0.174, 0.9618], ["O", 0.7906, 0.9423, 0.7495], ["O", 0.9199, 0.5588, 0.8512], ["O", 0.0137, 0.9924, 0.9639], ["O", 0.258, 0.4889, 0.7489], ["O", 0.1006, 0.4262, 0.697], ["O", 0.8654, 0.5065, 0.9103], ["O", 0.5248, 0.9525, 0.8485], ["O", 0.3358, 0.1721, 0.6489], ["Tb", 0.7868, 0.725, 0.7508], ["O", 0.3216, 0.6529, 0.648], ["O", 0.8602, 0.7661, 0.7035], ["Tb", 0.7437, 0.3517, 0.8682], ["O", 0.8572, 0.6879, 0.9633], ["O", 0.019, 0.5031, 0.6454], ["Tb", 0.2459, 0.2978, 0.8363], ["O", 0.5373, 0.6372, 0.9079], ["O", 0.4978, 0.4793, 0.6491], ["O", 0.2362, 0.7243, 0.8649], ["O", 0.8241, 0.1886, 0.963], ["O", 0.8772, 0.7839, 0.9087], ["O", 0.8099, 0.3228, 0.7161], ["Ti", 0.6944, 0.0151, 0.6692], ["O", 0.278, 0.2902, 0.9081], ["Ti", 0.715, 0.0009, 0.8415], ["Ti", 0.9602, 0.057, 0.779], ["O", 0.3738, 0.5407, 0.8402], ["O", 0.9142, 0.883, 0.7941], ["Ti", 0.7817, 0.2402, 0.7988], ["O", 0.6866, 0.1758, 0.761], ["O", 0.1982, 0.8928, 0.8024], ["O", 0.6063, 0.9955, 0.7054], ["O", 0.3271, 0.7105, 0.707], ["O", 0.6387, 0.4473, 0.698], ["O", 0.1145, 0.047, 0.7533], ["Tb", 0.3117, 0.951, 0.8444], ["O", 0.1352, 0.7676, 0.9167], ["O", 0.6573, 0.3155, 0.8156], ["Ti", 0.9641, 0.9974, 0.8878], ["O", 0.4854, 0.995, 0.9627], ["O", 0.473, 0.2548, 0.7604], ["Ti", 0.4089, 0.6613, 0.7388], ["O", 0.9376, 0.4, 0.7902], ["Ti", 0.6302, 0.2904, 0.7324], ["Tb", 0.8314, 0.4435, 0.6745], ["Ti", 0.4625, 0.3065, 0.6779], ["Tb", 0.0221, 0.4473, 0.7425], ["Ti", 0.0588, 0.6886, 0.8779], ["O", 0.3284, 0.666, 0.9637], ["O", 0.0492, 0.1109, 0.8581], ["Tb", 0.6897, 0.5601, 0.9261], ["O", 0.7589, 0.2312, 0.9085], ["O", 0.1527, 0.3116, 0.6466], ["Tb", 0.1013, 0.1626, 0.6814], ["O", 0.9984, 0.7177, 0.7627], ["O", 0.5182, 0.9946, 0.6491], ["O", 0.9661, 0.118, 0.9179], ["O", 0.1541, 0.9659, 0.6964], ["O", 0.9715, 0.2156, 0.7478], ["O", 0.6869, 0.3649, 0.9613], ["O", 0.56, 0.6468, 0.7249], ["Ti", 0.1647, 0.902, 0.7614], ["O", 0.1275, 0.0118, 0.9133], ["O", 0.0707, 0.8408, 0.8584], ["Ti", 0.839, 0.369, 0.9392], ["Ti", 0.0227, 0.841, 0.9367], ["O", 0.6895, 0.6055, 0.7995], ["Tb", 0.9575, 0.7186, 0.8128], ["Ti", 0.5936, 0.399, 0.7883], ["O", 0.6427, 0.3197, 0.6466], ["Ti", 0.3835, 0.2062, 0.8969], ["O", 0.1243, 0.2127, 0.7963], ["O", 0.1724, 0.8256, 0.6489], ["O", 0.6707, 0.8444, 0.6495], ["O", 0.4228, 0.4067, 0.798], ["O", 0.3512, 0.1749, 0.8569], ["O", 0.5137, 0.5364, 0.9626], ["Tb", 0.4558, 0.7286, 0.8699], ["O", 0.002, 0.9735, 0.649], ["O", 0.4972, 0.1785, 0.7022], ["O", 0.9935, 0.4881, 0.9637], ["O", 0.7179, 0.4693, 0.7552], ["Tb", 0.6518, 0.6564, 0.6791], ["O", 0.3055, 0.9081, 0.7413], ["O", 0.4809, 0.7085, 0.7789], ["Ti", 0.0185, 0.813, 0.678], ["O", 0.0426, 0.6506, 0.694], ["O", 0.7843, 0.1995, 0.844], ["O", 0.6533, 0.8346, 0.9621]]}, "definitions": "The barrier for holes is the channel's valence edge less the insulator's, and that for electrons is the insulator's conduction edge less the channel's. By our own rule, the glass's valence edge passes over one filled level for every 20 anions, which in oxides usually puts it 0.2 to 0.7 eV under the highest, and with nitrogen can put it further. Its conduction edge passes over up to as many empty levels that are spread over fewer than ten atoms.", "notes_on_the_results": {"known_limit": "Against 12 measured cases on GaN and SiC, ten of this method's conduction edges were within about 0.8 eV, as often high as low. MgO's was about 3 eV too low, and that of an oxide of Al and Ti 1.5 eV too high. So a change in the barrier for electrons between insulators was no better than predicting none. Where our DFT code holds a lanthanide's 4f shell in the core, it uses pslibrary's PAW files with an added f projector. That projector was set by agreement with VASP, so a repeat in VASP isn't wholly independent. "}, "run_times": ["r²SCAN and HSE06 on the channel's crystal in our DFT code (8 atoms): 8 s on 16 vCPUs (Intel Xeon).", "melt, quench and vibrations of the glass with PET-MAD, 6 runs (98 atoms): 2,085 to 2,365 s each on 4 vCPUs (AMD EPYC).", "r²SCAN relaxation of the glass in our DFT code, 6 runs (98 atoms): 110 to 521 s each on 16 vCPUs (AMD EPYC, Intel Xeon).", "levels of the glass in our DFT code, once with HSE06 and twice with dielectric-dependent PBE0, 6 runs (98 atoms): 219 to 518 s each on 16 vCPUs (AMD EPYC, Intel Xeon).", "melt and quench of the insulator on the channel with PET-MAD, 10 runs (278 atoms): 1,041 to 1,723 s each on 16 vCPUs (AMD EPYC, Intel Xeon).", "r²SCAN relaxation of the stack in our DFT code, 10 runs (374 atoms): 182 to 368 s each on 16 vCPUs (AMD EPYC, Intel Xeon)."]}